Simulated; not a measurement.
{"film": "amorphous In–Ga–Zn oxide (In:Ga:Zn = 1:4:1)", "defect": "an oxygen vacancy", "method": "Plane-wave PAW DFT in VASP 6.6.1, with the potentials In_d, Ga_d_GW, Zn, O and H, at 450 eV, in a periodic amorphous cell of about 72 metal atoms, made self-consistent at the one k-point (¼, ¼, ¼). Each run begins with a rough one in PBEsol, which in a charged cell gives a BRMIX warning, as it starts from neutral atoms. Every run is a single point at a structure that r²SCAN relaxed in our DFT code, in a cell that a learned potential had quenched. A defect's structure is a minimum from a search about one site. It needn't be the lowest there, nor its charge the stable one. The cell has one defect for about 100 O, and a uniform background cancels any charge. Its O are matched to the perfect film's by the least movement, which also names any vacant site, and a distance from the defect is from the nearest of that site and its H. r²SCAN and LAK are meta-GGAs, and HSE06 is a screened hybrid. A quadrupole coupling, as NMR sees it, is C_Q = eQV_zz/h, where V_zz is the largest principal value in size of the electric field gradient at the nucleus, with the atoms at rest and no spin. η is that tensor's asymmetry, from 0 to 1, and near 1 the sign of C_Q means little. Q is 2.85783 for ²H, −25.58 for ¹⁷O, 772 for ¹¹⁵In, 107 for ⁷¹Ga and 122 for ⁶⁷Zn, in mb (Pyykkö, Mol. Phys. 116, 1328, 2018), the last good to 8%. The cores are frozen, so their polarisation is left out. The atoms described are any H, any hydroxyl's O, the nearest metal to any H on metal and, where electrons are trapped, the nearby metal or pair of metals whose spheres gain most s electrons in r²SCAN. Beside an H, those must also match the metals that hold the electrons in our DFT code. If that leaves no O or no metal, the most changed one is added, which is that within 4 Å whose 1s level the defect moves most, up or down. In, Ga and Zn count as bonded to O within 2.65, 2.35 and 2.5 Å, and to H within 2.45, 2.2 and 2.25, and H to O within 1.3.", "film's_making": "The film is modelled by 8 cubic, periodic and stoichiometric cells of 174 atoms, with no surface and no hydrogen of their own. A learned potential cooled each from a melt, at 10 K/ps from 1,900 to 700 K, at no pressure. r²SCAN relaxed the cells to zero pressure, though a cube keeps a shear stress of about 1 GPa, and aged them: it put a vacancy (neutral, and +2) or a proton at each O, or a hydride beside each metal atom, relaxed, undid that and relaxed again, and kept any form that was over 0.04 eV lower with no O–O or metal–metal bond. A wider search can still find lower ones. A sputtered or ALD film isn't made so, and its structure may differ.", "known_errors": "Against PySCF's r²SCAN with all electrons in 11 small molecules, the gradients at In, Ga and Zn were on average 10 to 12% too small with the usual potentials, and 2 to 4% with semicore ones, which free the next s and p shells. With either they were about 4% too small at O, and 3% too large at H. In four cells of amorphous InGaZnO₄, semicore potentials raised In's by 10%, Ga's by 9% and Zn's by 4%. No value here is corrected for that. In five defects' cells with the usual potentials, a cutoff of 600 eV or four k-points moved an element's in r²SCAN by under 1% on average. No larger cell was tried, and no second code has repeated a film.", "lab_check": "Against seven measured couplings of Zn, Ga and O in crystalline oxides and hydroxides, r²SCAN's median miss was 20%, which misses our bar of 15%, LAK's 20% and HSE06's 18%. r²SCAN's were 20 to 26% too small at three Ga, 43% at the one Zn, and up to 17% too large at three O. With semicore potentials, which we tried afterwards, its median miss was 18%. We found none at In or H, or in a film.", "series": "Quadrupole couplings: oxygen vacancies in amorphous In–Ga–Zn oxide (In:Ga:Zn = 1:4:1)", "cell": {"name": "cell 3, site 134", "atoms_with_no_defect": "In12 Ga48 Zn12 O102", "side_Å": 12.95, "film's_density_g/cm³": 5.53}, "charge": "+2", "metals_about_the_vacant_site_in_the_perfect_film": "InGaZn", "atoms_within_4_Å_of_the_defect_or_described_below,_by_their_numbers_in_this_cell,_xyz_in_Å": "the vacant site: 0.00 0.00 0.00; O 134: -0.87 1.24 -0.85; Ga 22: 0.86 0.88 -1.54; O 147: 2.24 -0.02 -0.52; Zn 64: -1.99 0.95 0.66; In 3: 2.12 -1.11 1.40; O 77: -0.17 -0.09 -2.83; O 142: 1.55 0.81 2.29; O 76: -1.43 -0.16 2.64; Ga 25: -0.16 1.20 2.80; O 96: -2.60 -1.01 -1.28; Zn 63: -1.21 -2.10 1.93; O 132: -0.97 2.45 1.65; O 73: 1.44 2.62 -0.90; Ga 51: -1.95 0.42 -2.41; Zn 62: -0.13 3.37 0.00; O 102: -1.12 -3.18 0.18; O 159: 0.68 -2.26 2.47; Ga 27: -1.73 -2.61 -1.47; Zn 69: 3.06 1.80 0.03; O 123: -0.16 -2.76 -2.46; O 162: 2.34 1.06 -2.93; O 150: -3.79 0.40 0.78", "about_this_form": ["The film doesn't go back once this defect is undone, so its changes include a lasting rearrangement."], "nuclei": [{"nucleus": "¹⁷O of atom 102", "is": "the most changed O within 4 Å", "neighbours_(and_how_many_O_each_metal_has)": "Ga at 1.85 Å (4 O), In at 2.06 Å (4 O), Zn at 2.06 Å (4 O)", "from_the_defect_Å": 3.37, "in_the_perfect_film": "Ga at 1.89 Å (5 O), Zn at 1.96 Å (4 O), In at 2.07 Å (5 O)", "moved_from_there_Å": 0.39, "in_the_perfect_film_in_r²SCAN": {"C_Q_MHz": 4.93, "η": 0.23}, "C_Q_MHz": {"r²SCAN": 5.89, "LAK": 5.44, "HSE06": 6.13}, "η": {"r²SCAN": 0.3, "LAK": 0.31, "HSE06": 0.32}}, {"nucleus": "⁶⁷Zn of atom 63", "is": "the most changed metal within 4 Å", "neighbours": "O at 1.95, 1.97, 2.06 and 2.08 Å; nearest metal Ga at 3.05 Å", "from_the_defect_Å": 3.1, "in_the_perfect_film": "O at 1.96, 1.96, 1.98 and 2.00 Å; nearest metal Zn at 2.95 Å", "moved_from_there_Å": 0.12, "in_the_perfect_film_in_r²SCAN": {"C_Q_MHz": 18.7, "η": 0.6}, "C_Q_MHz": {"r²SCAN": 22.7, "LAK": 23.1, "HSE06": 22.7}, "η": {"r²SCAN": 0.73, "LAK": 0.72, "HSE06": 0.75}}], "other_atoms_within_4_Å": {"columns": "the atom (and its neighbours), its distance from the defect in Å, C_Q in MHz in the perfect film in r²SCAN, the same here in r²SCAN, LAK and HSE06, and η here in r²SCAN", "rows": ["O 134 (Ga2Zn2, was Ga3) 1.74 4.50 2.91 2.76 3.00 0.90", "Ga 22 (5 O) 1.97 15.3 21.8 21.8 22.6 0.39", "O 147 (InGa2Zn) 2.30 1.74 2.44 2.36 2.52 0.51", "Zn 64 (4 O) 2.30 -42.2 37.6 38.3 38.1 0.83", "In 3 (5 O, was 6 O) 2.77 158 147 143 156 0.47", "O 77 (Ga3) 2.83 4.50 5.47 5.14 5.65 0.03", "O 142 (InGa2) 2.88 5.45 5.67 5.28 5.90 0.24", "O 76 (Ga2Zn2) 3.01 4.77 4.39 4.20 4.52 0.35", "Ga 25 (4 O) 3.05 15.9 9.3 9.1 9.6 0.71", "O 96 (Ga3, was Ga3Zn) 3.07 2.64 5.79 5.46 5.98 0.13", "O 132 (GaZn3, was GaZn2) 3.11 3.36 -2.50 -2.42 -2.61 0.61", "O 73 (InGaZn2) 3.13 1.96 0.87 0.70 1.01 0.33", "Ga 51 (5 O) 3.13 -8.9 16.3 16.4 16.8 0.50", "Zn 62 (5 O, was 4 O) 3.37 -10.9 -12.7 -13.0 -13.0 0.20", "O 159 (InGaZn) 3.42 5.06 5.86 5.52 6.05 0.75", "Ga 27 (4 O, was 5 O) 3.45 24.4 20.7 20.6 21.3 0.40", "Zn 69 (4 O) 3.55 23.5 -20.2 -20.4 -20.9 0.97", "O 123 (Ga3, was InGa2Zn) 3.70 2.52 4.16 3.88 4.32 0.51", "O 162 (InGa3, was Ga3) 3.89 4.34 -4.36 -4.18 -4.51 0.95", "O 150 (Ga2Zn2, was GaZn2) 3.89 3.68 -3.32 -3.19 -3.39 0.75"]}, "run_times": ["r²SCAN ground state, with core levels and field gradients, in VASP, 2 runs (173 to 174 atoms): 677 to 761 s each on 16 vCPUs (AMD EPYC, Intel Xeon).", "LAK ground state, with core levels and field gradients, in VASP (173 atoms): 909 s on 16 vCPUs (AMD EPYC).", "HSE06 ground state, with core levels and field gradients, in VASP (173 atoms): 3,730 s on 16 vCPUs (AMD EPYC)."]}